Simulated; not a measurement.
{"formula": "MgZn7O8", "space_group": "Cm", "property": "point defect", "of": {"defect": "O vacancy", "site": ["O", "2a", 0.2754, 0, 0.6672]}, "method": {"name": "DD-RSH-CAM supercell at one k-point, with the atoms held where r²SCAN left them after a search in PBEsol, and corrected for its size", "program": "VASP 6.6.1, with our DFT code for the band gap and the permittivities, and pydefect 0.10.1 for the correction", "known_error": "Seven anion vacancies' levels were 0.2 eV from measured ones on average."}, "notes": ["In our tests on nine oxides of Zn, Cd or main-group metals, DD-RSH-CAM's gap was always wider than the measured one, by 0.7 eV on average. So this gap may be too wide, and levels may lie nearer one edge or both than is given.", "The remaining notes are on the crystal's structure and ground state.", "The gap of an oxide of Zn, Cd, In or tetravalent Sn in r²SCAN is often half the real one."], "caution": "Some of these results are doubtful; see the notes after them.", "structure": {"cell": {"a": 10.398, "b": 6.478, "c": 7.649, "beta": 132.82}, "sites": [["Mg", "2a", 0, 0, 0], ["Zn", "2a", 0.0854, 0, 0.6678], ["Zn", "2a", 0.5023, 0, 0.0019], ["Zn", "2a", 0.5832, 0, 0.6656], ["Zn", "4b", 0.2499, 0.2514, 0.4994], ["Zn", "4b", 0.3349, 0.2482, 0.167], ["O", "2a", 0.1894, 0, 0.9999], ["O", "2a", 0.2754, 0, 0.6672], ["O", "2a", 0.6926, 0, 0.0006], ["O", "2a", 0.775, 0, 0.6682], ["O", "4b", 0.0245, 0.2493, 0.166], ["O", "4b", 0.441, 0.2505, 0.5001]], "relaxed_in": "r²SCAN", "starting_structure": "an ordered model of a disordered alloy, made by putting other elements into a structure from the Materials Project or the Crystallography Open Database and relaxing it with the learned potential PET-OMat"}, "values": {"host_band_gap_eV": 4.37, "stable_charges": [2, 0], "further_charges_may_be_stable": true, "transition_levels": [{"charges": "+2/0", "above_valence_band_eV": 2.95, "below_conduction_band_eV": 1.42}]}, "ground_state": {"method": "r²SCAN", "program": "our DFT code", "energy_above_hull_meV_per_atom": 12, "magnetic_order": "none"}, "notes_on_the_results": {"notes": ["Charges from +2 to 0 were calculated, in a supercell of 64 atoms whose images lie 10.0 Å apart. There, at one mean-value k-point, away from Γ, VASP relaxed nine defect structures with PBEsol, and then, with r²SCAN, the best at each charge that the defect held. A relaxation stops, often at its first step in the second functional, once it is predicted to gain under 4 meV more in the first or 8 meV in the second, and that gain is counted. One that runs out of steps may have up to 50 meV left. The size correction (after Kumagai and Oba) uses a static permittivity of 8.2 to 9.1 by axis. Of three sites it is on the one that is lowest at a charge of +2, by 0.32 and 0.53 eV in PBEsol. Its other charges were started only there, and on another site its levels may differ. Of the six sites that O has, only three were calculated.", "VASP then ran DD-RSH-CAM on three of the defect's structures and on the perfect cell, with the atoms held. Those are the states that were stable in r²SCAN or might become so, and the hybrid hasn't tested any other charge. The valence-band top is the perfect cell's highest level, moved by r²SCAN's step from its k-point to the true top, and the gap of 4.4 eV is DD-RSH-CAM's by our DFT code. DD-RSH-CAM's share of exact exchange falls from 100% at short range to 25% at long range, which is the inverse of the crystal's electronic permittivity, and is half way between at 0.3 Å.", "As the Fermi level rises through the gap, the defect's charge goes from +2 to 0. (+2/0) lies 2.95 eV above the valence-band top and 1.42 eV below the conduction-band bottom. It takes more than one electron at once (negative U), and there the charge +1 lies 0.12 eV higher. No negative state was found to be stable in the gap.", "Counting from the valence-band top, the study from r²SCAN's energies, in HSE06's gap of 2.8 eV, has (+2/0) at 1.65 eV. That puts (+2/0) 1.17 eV below HSE06's conduction-band bottom.", "At a charge of +2, its 4 nearest Zn (at first 1.98 Å away) move about 0.45 Å outwards. At a charge of 0, its 4 nearest Zn (at first 1.98 Å away) move about 0.25 Å inwards.", "At a charge of 0, DD-RSH-CAM leaves a force of 0.7 eV/Å, net of any in the perfect cell, on an atom, so that state might gain up to some tenths of an eV by relaxing.", "No run was made at a negative charge, since the search stops where PBEsol shows no level of the defect's own for more electrons, so such a state isn't ruled out."]}, "run_times": {"this_property": ["Our DFT code, r²SCAN DFPT permittivity and Born charges with their ground state (16 atoms, 96 k-points, 336-point k-mesh for the density and further k-points of its own for the field's response): 5.1 min on 4 vCPUs (AMD EPYC).", "Our DFT code, RPA@r²SCAN dielectric matrix at one q-point with its ground state (16 atoms, 3 k-points, 788 empty bands, 150 eV screening cutoff): 14 s on 16 vCPUs (AMD EPYC).", "Our DFT code, DD-RSH-CAM single point (16 atoms, 45 k-points): 69 s on 16 vCPUs (AMD EPYC).", "Our DFT code, r²SCAN single point (16 atoms, 45 k-points): 9 s on 4 vCPUs (AMD EPYC 9R45).", "Our DFT code, HSE06 single point (16 atoms, 45 k-points): 49 s on 16 vCPUs (Intel Xeon 6975P-C).", "Our DFT code, r²SCAN single point with band energies (16 atoms, 100 k-points, bands at 4 k-points): 26 s on 4 vCPUs (Intel Xeon 6975P-C).", "Our DFT code, r²SCAN DFPT Γ-point phonons, permittivity and Born charges with their ground state (16 atoms, 96 k-points, 336-point k-mesh for the density and further k-points of its own for the field's response): 19 min on 4 vCPUs (Intel Xeon Platinum 8488C).", "pydefect, finite-size charge corrections, 10 runs: 2 to 3 s each on 4 vCPUs (AMD EPYC), summing to 25 s.", "Its runs, timed or not, include those on the perfect crystal, and the semilocal search for the defect's structures."]}}